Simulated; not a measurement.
{"formula": "Y2MoC2", "space_group": "P4_2/mnm", "property": "optical response and colour of a metal", "method": {"name": "r²SCAN", "program": "dft", "known_error": "In our tests on 21 metals, its reflectance near 633 nm missed the measured one by 4 percentage points in the median, but by 19 to 28 in copper, TiN and AuAl₂, and in an earlier test by 38 in VN."}, "notes": ["The spectrum is that of independent particles, without local fields or spin–orbit coupling. The free electrons' damping isn't calculated, but taken as 0.1 eV. The transitions between bands are smeared by 0.1 eV, and their lifetimes, which would smooth peaks and dips, are left out.", "A reflectance is a flat surface's at normal incidence, and the colour is that of its mirror reflection in daylight. They and ε are means over polarisations. The film is free-standing and has that mean ε, and the sunlight is AM1.5G. The sphere is far smaller than the wavelength, and a value for a range is a mean over photon energy. The dip is the lowest clear local minimum from 390 to 750 nm, and its place is only rough.", "The lowest plasmon is taken as the first energy at which ε₁ rises through zero with an ε₂ under 2, or under 5 if that zero is sharp. The strongest peak of energy loss can lie far higher. Over 8 eV ε₁ often grazes zero, so the plasmon can be many eV wide, and another zero could have counted. Its energy hasn't been tested against measurement."], "structure": {"cell": {"a": 5.736, "c": 9.888}, "sites": [["Y", "8j", 0.2008, 0.2008, 0.3433], ["Mo", "4f", 0.1759, 0.1759, 0], ["C", "4c", 0, 0.5, 0], ["C", "4e", 0, 0, 0.1547]], "relaxed_in": "r²SCAN", "starting_structure": "a guess, made by putting other elements into another crystal's structure, and relaxing or resizing it with learned potentials"}, "values": {"unscreened_plasma_energy_of_free_electrons_eV": 2.11, "least_unscreened_plasma_energy_over_polarisations_eV": 1.9, "polarisation_of_plasmon_and_onset": "across c", "lowest_plasmon_eV": 16.48, "interband_onset_eV": null, "reflectance_percent": {"450 nm": 42, "550 nm": 40, "633 nm": 48, "650 nm": 48}, "permittivity_at_633_nm": {"ε1": 1.3, "ε2": 15}, "dip_in_reflectance": {"wavelength_nm": 510, "reflectance_percent": 37}, "interband_ε2": {"0.5 eV": 39, "0.75 eV": 24, "1 eV": 25, "1.25 eV": 19, "1.5 eV": 19, "2 eV": 14, "3 eV": 10, "5 eV": 8.6}, "colour_CIELAB": {"L*": 70, "a*": 6, "b*": 1, "C*": 6}, "sunlight_absorbed_by_an_opaque_piece_percent": 53, "daylight_through_a_10_nm_film_percent": 36, "width_of_hyperbolic_range_eV": 0.0, "absorption_of_a_small_sphere_in_water_um2_per_um3": {"400 to 700 nm": 16, "700 to 1350 nm": 5.9}, "mean_interband_ε2_from_800_to_2500_nm": 23}, "ground_state": {"method": "r²SCAN", "program": "dft", "energy_above_hull_meV_per_atom": 6, "magnetic_order": "none"}, "notes_on_the_results": {"notes": ["The free electrons' plasma energy is 2.11 eV (2.2 across c and 1.9 along c). The plasmon is given for light polarised across c, where the crystal conducts best. That polarisation's ε₁ first rises through zero at 0.63 eV, but with an ε₂ of 32 that is too damped to count as a plasmon. The lowest zero that is sharp, or has little loss, is the plasmon at 16.48 eV.", "For light polarised across c, the ε₂ of the transitions between bands is already over 1 at 0.3 eV, the lowest energy that is looked at, so no onset is given. A clear window, in which it stays under 1 just above the plasmon, is looked for only where the plasmon lies under 5 eV.", "At 633 nm, by axis, ε is −0.90 + 17i across c and 5.7 + 12i along c. Depending on the polarisation, it reflects 52% across c and 39% along c, a contrast of 12 points by the unrounded values.", "The absorption of a small sphere of it in water has no strong, clear peak between 0.5 and 5 eV, but rises to 46 μm² per μm³ by 5 eV. The sphere's plasmon needs ε₁ near −3.5 and a small ε₂.", "From 5.43 eV to 6.11 eV, ε₁ is negative for one polarisation and positive for another, and that is the widest of several such stretches. But to count as hyperbolic it has to be larger in size than ε₂ in both, and no such range is 0.05 eV wide. Within that stretch it comes nearest at 5.76 eV, where ε is 1.0 + 7.1i across c and −1.2 + 8.5i along c."]}, "run_times": {"this_property": ["r²SCAN single point with independent-particle optics (20 atoms, 192 k-points, 48-point k-mesh for the optics, 247 bands, k·p interpolation between the k-points): 1.8 min on 4 vCPUs (AMD EPYC)."]}}